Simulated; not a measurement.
{"fragment": "CH2C(C)CH", "formula": "C4H3", "face": "D0₂₃-ZrAl₃(110)", "about": "Part of a network of reactions for the thermal atomic layer deposition of ZrAl3 on itself. The slab was cut from the crystal at rev-vdW-DF2's lattice (a = 4.007, c = 17.296 Å), and is 8.6 Å thick, with its lowest 57% of atoms held and Al outermost. In rev-vdW-DF2 it had the lowest surface energy of 26 endings of 5 low-index faces that aren't polar, each in its smallest cell, at chemical potentials midway between those of the film's equilibria with its two neighbouring solids. In rev-vdW-DF2's tests of this slab with Cl, CO and an adatom, a finer k-mesh than the energies' moved an energy of adsorption by up to 0.03 eV (1.9%), a wider cell (where the site was the same) by 0.01 eV (0.7%), and more held layers by 0.05 eV (3.6%), where the percentages are of those energies' mean size. The film is taken to be this form of the crystal, though it may grow in another, or be amorphous.", "method": "Plane-wave PAW DFT. rev-vdW-DF2 made the structures and vibrations, from starts that learned potentials proposed, and r²SCAN+rVV10, optB88-vdW and RPBE are single points on those structures. optB88-vdW is close kin to rev-vdW-DF2, so their agreement shows little, and RPBE has no dispersion, so it binds large fragments too weakly. A star marks what is adsorbed. Each fragment is alone in its cell on a clean face, where a film that grows is crowded and rough. Energies are electronic, with no zero-point energy unless they say so. The slab is Al66Zr18, with its lowest 48 atoms held, in a cell of 1.47 nm² by 25 Å, with a dipole correction. Its k-mesh is 2×2 shifted for structures and 3×3 shifted for energies, which are extrapolated from a Gaussian smearing of 0.2 eV. Each energy had a search for lower electronic states. rev-vdW-DF2's also tested for a magnet, and the other methods have spin only where it found one. Free molecules and solids were relaxed in rev-vdW-DF2 too, in cells and meshes of their own, and each method has one cutoff for them and the slab. Atoms count as bonded within 1.22 times the sum of their covalent radii plus 0.1 Å, and hollows of different stacking aren't told apart. Wavenumbers are with the slab held still, so by the reduced mass the stretch of a bond to one of its atoms is too low, by up to about half where that atom is much the lighter.", "search": "The learned potential PET-MAD relaxed 112 starts, which were made by docking it at random sites. It then tried 64 changes to the lowest. Another learned potential relaxed 144 more starts. DFT relaxed 5 of the proposed structures.", "known_errors": ["Against 9 binding energies of H, O and small molecules on Ru, Rh and Ir, derived from measurements, the mean absolute error was 0.33 eV (29% of the mean size) in rev-vdW-DF2, 0.49 (43%) in r²SCAN+rVV10, 0.33 (29%) in optB88-vdW and 0.29 (25%) in RPBE. In rev-vdW-DF2, all of them were too strong. RPBE's error is mostly that of NH₃ and two alkanes, which it binds too weakly or not at all. In rev-vdW-DF2, 7 differences between them of over 0.2 eV (0.61 on average) were 25% off, and 100% had the right sign. So rev-vdW-DF2 missed our pass mark (0.2 eV and 25%, with differences under 50% off and 85% right in sign). Trends between faces are barely tested. No measured case had a halogen, a precursor or a large ligand, or was on Mo or a compound.", "A random 75 early fragments were searched again, about three times as hard and from another seed. In rev-vdW-DF2 that found a state over 0.1 eV lower (3% of a mean formation energy) in 6 of them, by at most 0.8 eV. The larger ones among them had had about 50 to 65 starts on PET-MAD, where later ones have 112."], "first_starts_that_became_something_else_on_PET-MAD": {"cyclo[C(CH2)CCH]*": 21, "cyclo[C(CH)CCH2]*": 6, "cyclo[C(C)CH2CH]*": 3, "CH2CHCC*": 2, "others": 4}, "formation_energy_eV": {"reaction": "4 CH4(g) → CH2C(C)CH* + 6.5 H2(g)", "rev-vdW-DF2": 4.42, "r²SCAN+rVV10": 5.06, "optB88-vdW": 4.34, "RPBE": 5.66, "range": "1.32 eV, 27% of their mean size (0.72 eV without RPBE)", "signs": "agree"}, "in_rev-vdW-DF2": {"bonded": "C to 3 Al and 1 Zr; C to 2 Al; C to 1 Al", "bonds_to_the_slab_Å": {"C1–Al(s)": [2.07, 2.1, 2.34], "C1–Zr(s)": [2.25], "C3–Al(s)": [2.02, 2.08], "C5–Al(s)": [2.16]}, "own_bonds_Å": {"C1–C2": 1.44, "C2–C3": 1.45, "C3–H4": 1.1, "C2–C5": 1.47, "C5–H6": 1.1, "C5–H7": 1.1}, "bader_charge_e": -3.48, "bader_charges_e": {"C1": -1.79, "C2": -0.01, "C3": -1.2, "H4": 0.03, "C5": -0.52, "H6": 0.01, "H7": 0.01}, "work_function_eV": {"clean": 4.21, "with_it": 4.11}, "d_band_centre_of_the_bonded_atoms_when_clean_eV": 1.24, "largest_move_of_a_slab_atom_Å": 0.42, "wavenumbers_cm-1": "180 252 307 357 376 402 514 608 628 645 713 901 906 1009 1034 1216 1253 1404 2954 2987 3019", "poses_and_their_eV_above_it_on_the_structures_mesh": [["C to 3 Al and 1 Zr; C to 2 Al; C to 1 Al", 0.0], ["C to 2 Al and 1 Zr; C to 1 Zr; C to 1 Al and 1 Zr; C to 1 Al", 0.31], ["C to 2 Al and 1 Zr (×2); C to 1 Zr; C to 1 Al", 0.41], ["C to 2 Al and 1 Zr (×2)", 0.75]], "structure_Å": "C1 0.00 0.00 0.10; C2 -0.49 -0.85 1.16; C3 0.36 -2.01 1.38; H4 0.36 -2.47 2.37; C5 -1.81 -0.65 1.76; H6 -1.96 0.36 2.18; H7 -2.09 -1.42 2.50; Zr(s) 1.33 0.98 -1.42; Al(s) -0.80 -1.05 -1.50; Al(s) 1.90 -1.36 0.24; Al(s) -1.20 1.69 -0.28; Al(s) -0.26 -3.47 0.04; Al(s) -3.10 -0.60 0.02"}, "run_times": ["a search for a fragment's poses with the learned potential PET-MAD (91 atoms): 573 s on 16 vCPUs (Intel Xeon).", "relaxations with a learned potential, and not DFT (91 atoms): 20 s on one shared H100.", "rev-vdW-DF2 relaxation of a slab, 6 runs (84 to 91 atoms): 34 to 282 s each on 16 vCPUs (AMD EPYC, Intel Xeon).", "rev-vdW-DF2 single point on a slab, with a search for lower electronic states, 3 runs (84 to 91 atoms): 63 to 414 s each on 16 vCPUs (AMD EPYC, Intel Xeon).", "r²SCAN+rVV10 single point on a slab, with a search for lower electronic states, 2 runs (84 to 91 atoms): 99 to 250 s each on 16 vCPUs (AMD EPYC, Intel Xeon).", "optB88-vdW single point on a slab, with a search for lower electronic states, 2 runs (84 to 91 atoms): 56 to 146 s each on 16 vCPUs (AMD EPYC, Intel Xeon).", "RPBE single point on a slab, with a search for lower electronic states, 2 runs (84 to 91 atoms): 29 to 31 s each on 16 vCPUs (AMD EPYC).", "rev-vdW-DF2 force constants of an adsorbate by finite differences in the DFT code, 2 runs (91 atoms): 228 to 329 s each on 16 vCPUs (AMD EPYC)."]}